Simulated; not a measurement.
{"formula": "VMo4Ir5", "space_group": "P4/mmm", "property": "magnetic ground state among collinear orders", "method": {"name": "r²SCAN", "program": "dft", "known_error": "On metals of V to Ni other than oxides and halides in our tests, it told rightly whether a magnet has a net moment or is an antiferromagnet in 82 of 96, made strong magnets' net moments 14% too large on average, and gave moments to 13 of 22 that have no magnetic order. Its competing phases and elements may have used any of our builds. Put on one zero, their energies agreed within 0.13 meV per atom in nine of ten, but about one magnetic run in fifty ended in another state."}, "notes": ["The values leave out spin–orbit coupling."], "caution": "Some of these results are doubtful; see the notes after them.", "values": {"magnetic_order": "none", "kind_of_order_is_decided_in_this_method": false, "net_moment_μB_per_formula_unit": 0.0, "list_of_orders": [{"order": "no moments", "energy_meV_per_magnetic_atom": 0}, {"order": "spins opposed in all of the V–V pairs at 19.23 Å (0.7 μB on V)", "energy_meV_per_magnetic_atom": 0.3}, {"order": "parallel spins (0.7 μB on V)", "energy_meV_per_magnetic_atom": 3.1}]}, "structure": {"cell": {"a": 2.748, "c": 19.237}, "sites": [["V", "1a", 0, 0, 0], ["Mo", "2g", 0, 0, 0.1959], ["Mo", "2g", 0, 0, 0.3987], ["Ir", "1d", 0.5, 0.5, 0.5], ["Ir", "2h", 0.5, 0.5, 0.0948], ["Ir", "2h", 0.5, 0.5, 0.2973]], "relaxed_in": "r²SCAN", "starting_structure": "a calculated one from the Alexandria database"}, "ground_state": {"method": "r²SCAN", "program": "dft", "energy_above_hull_meV_per_atom": 30}, "notes_on_the_results": {"notes": ["By their coarse meshes of k-points, the list's energies can be several meV off.", "The magnetic order is undecided, since the lowest states are too close to rank with confidence. One of them has a net moment of 0.7 μB per formula unit, and the values are for another.", "This is the lowest state found from nine collinear starts. The list's distances and energies, per V, are from rougher runs with fewer k-points, on the structure relaxed from parallel spins."]}}